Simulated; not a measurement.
{"formula": "MnPd7P2", "space_group": "I4/mmm", "property": "surface energy and work function", "of": {"face": "(0 0 1)", "terminations": ["2 Pd, with P at 1.54 Å beneath it as cut", "P, with 2 Pd at 1.31 Å beneath it as cut"]}, "method": {"name": "r²SCAN on a slab", "program": "dft", "known_error": "In our r²SCAN tests on four faces of Fe and Ni, work functions were 0.25 to 1.0 eV too low, and Fe's mean surface energy matched measurement; other magnets' are untested."}, "notes": ["The slab was started in the crystal's magnetic order, and no other was tried at the face.", "The surface stress is rough: in our test on one face of a metal, it went from 0.8 to 1.9 N/m with the mesh and the thickness.", "The moments are sizes, for each element's outermost atoms, however deep those lie. Each is within a sphere whose radius is about 0.4 of its atom's shortest bond, so a change in that bond at the face changes the value by that alone.", "The cut breaks 25.8 Pd–P (2.50 Å) and 12.9 Pd–Pd (2.84 Å) bonds per nm², for the two new faces together.", "The slab's two sides differ, so its energy and stress are their means, and any pair of numbers is in the order of the terminations.", "The slab is bare and stoichiometric. A learned potential (PET-OMat) chose its cut and starting positions, from which r²SCAN relaxed it, with its middle held. A reconstruction may have been missed, and no other thickness was tried.", "The remaining notes are on the crystal's structure and ground state.", "r²SCAN can give a metal moments that are too large, or that the real one lacks, and can choose the wrong order."], "structure": {"cell": {"a": 3.94, "c": 19.409}, "sites": [["Mn", "2a", 0, 0, 0], ["Pd", "2b", 0, 0, 0.5], ["Pd", "4d", 0, 0.5, 0.25], ["Pd", "8g", 0, 0.5, 0.1035], ["P", "4e", 0, 0, 0.3292]], "relaxed_in": "r²SCAN", "starting_structure": "a calculated one from the Alexandria database", "slab": {"atoms": 40, "thickness_A": 19.4, "surface_cell": {"a": 5.57, "b": 5.57, "gamma": 90.0}}}, "values": {"mean_surface_energy_J_per_m2": 1.17, "work_function_eV": [5.01, 5.21], "mean_tensile_surface_stress_averaged_over_directions_N_per_m": 1.7, "outer_atoms_move_out_from_slab_middle_A": [{"Pd": -0.21}, {"P": -0.11}], "moment_within_spheres_of_topmost_atoms_μB": [{"Mn": 4.25}, {"Mn": 4.31}], "their_moment_within_spheres_in_the_crystal_μB": [{"Mn": 4.31}, {"Mn": 4.31}]}, "ground_state": {"method": "r²SCAN", "program": "dft", "energy_above_hull_meV_per_atom": 16, "magnetic_order": "ferromagnetic"}, "notes_on_the_results": {"notes": ["Relaxing doubles the face's cell."]}, "run_times": {"this_property": ["The learned potential PET-OMat, first guess at the structure, which DFT may not use (10 atoms): 9 s on 4 vCPUs (Intel Xeon).", "The learned potential PET-OMat, screening and relaxations of candidate slabs, 3 runs (at most 96 atoms): from 83 s (1 face) to 4.2 min (13 faces) on 16 vCPUs (AMD EPYC), summing to 7.0 min.", "r²SCAN relaxation in a fixed cell, 5 runs (spin-polarised, cell with vacuum): from 85 s (40 atoms, 49 k-points, 4 steps) to 13 min (80 atoms, 20 k-points, 5 steps) on 16 vCPUs, summing to 33 min.", "r²SCAN single point, 10 runs (spin-polarised): from 61 s (20 atoms, 700 k-points) to 8.4 min (30 atoms, 84 k-points, cell with vacuum) on 16 vCPUs, summing to 33 min.", "Together these used 19 vCPU-hours.", "These runs were for 5 cuts of its faces together."]}}